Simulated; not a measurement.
{"formula": "RbIrF6", "space_group": "P-1", "property": "magnetic ground state among collinear orders", "method": {"name": "r²SCAN", "program": "dft", "known_error": "On insulators without a U in our tests, it told rightly whether a magnet has a net moment or is an antiferromagnet in 124 of 135, missed measured ordered moments by 0.4 μB on average, and gave an order to 9 of 22 that really have none. Its competing phases and elements may have used any of our builds. Put on one zero, their energies agreed within 0.13 meV per atom in nine of ten, but about one magnetic run in fifty ended in another state."}, "notes": ["The moments are spins alone, and a site's is that within a sphere whose radius is about 0.4 of its atom's shortest bond. That holds only a third to three quarters of a 4d or 5d ion's spin.", "A label such as F2 counts that element's sites, in the structure's order.", "The values with spin–orbit coupling rest on a further run, with no atom moved and the spins started along c. All the others leave it out.", "The magnetic orders were compared without spin–orbit coupling, which is strong on Ir, and can change which is lowest."], "caution": "Some of these results are doubtful; see the notes after them.", "values": {"magnetic_order": "antiferromagnetic", "kind_of_order_is_decided_in_this_method": true, "net_moment_μB_per_formula_unit": 0.0, "site_moments_μB": {"Ir": [0.91, -0.91], "F2": [0.12, -0.12], "F1": [0.11, -0.11], "F3": [0.08, -0.08]}, "with_spin_orbit": {"sizes_of_spin_moments_μB": {"Ir": 0.79}}, "without_it_on_the_same_k_points": {"sizes_of_spin_moments_μB": {"Ir": 0.91}}, "list_of_orders_from_another_structure_or_filling": [{"order": "the ground state's order (spins opposed in none of the Ir–Ir pairs at 5.00 Å, all at 5.07 Å and all at 5.12 Å)", "energy_meV_per_magnetic_atom": -1.4}, {"order": "spins opposed in none of the Ir–Ir pairs at 5.00 Å, all at 5.07 Å and none at 5.12 Å", "energy_meV_per_magnetic_atom": -0.6}, {"order": "parallel spins", "energy_meV_per_magnetic_atom": 0}, {"order": "spins opposed in all of the Ir–Ir pairs at 5.00 Å, none at 5.07 Å and all at 5.12 Å", "energy_meV_per_magnetic_atom": 0.2}]}, "structure": {"cell": {"a": 5.001, "b": 5.066, "c": 5.124, "alpha": 97.65, "beta": 96.93, "gamma": 97.51}, "sites": [["Rb", "1a", 0, 0, 0], ["Ir", "1h", 0.5, 0.5, 0.5], ["F", "2i", 0.1878, 0.5827, 0.3016], ["F", "2i", 0.2982, 0.1874, 0.5785], ["F", "2i", 0.4261, 0.7074, 0.8148]], "relaxed_in": "r²SCAN", "starting_structure": "a guess, made by putting other elements into another crystal's structure, and relaxing or resizing it with learned potentials"}, "ground_state": {"method": "r²SCAN", "program": "dft", "energy_above_hull_meV_per_atom": 0}, "notes_on_the_results": {"notes": ["By their coarse meshes of k-points, the list's energies can be several meV off.", "The runs in the list of orders had another structure, spin state or filling of the orbitals than the ground state, so their energies don't measure the coupling of its spins.", "The crystal's relaxation began in space group R-3 with 8 atoms in the primitive cell, and didn't keep that symmetry.", "Spins are parallel out to 5.00 Å, and opposed in all of the Ir–Ir pairs at 5.07 Å and in all at 5.12 Å. The spins form alternating (0 1 −1) layers, 3.8 Å apart.", "This is the lowest state found from 17 collinear starts. The list's distances and energies, per Ir, are from rougher runs with fewer k-points, on one structure close to the final one. With the two compared states relaxed and with the full k-points, this state lies 1.4 meV per Ir below parallel spins. The list leaves out further states, from +0.3 up.", "The starting structure's symmetry leaves electrons in a partly filled degenerate level, so strains that split it were tried too, and led to this state.", "Parallel spins gain 303 meV per Ir on leaving the crystal's symmetry, under which the electrons share a degenerate level's orbitals equally. That comes from filling some of those orbitals rather than others, together with the distortion, and mostly from the filling if the atoms hardly move. The comparison of the orders allows for it.", "Without a U, the gap in r²SCAN of a compound with moments on an open d shell can be several times too narrow.", "By the formula's charges, its Ir has four 5d electrons, and in an octahedron spin–orbit coupling usually leaves such an ion with no moment (J = 0). So the real crystal may well have no moments on Ir, and no order of them. In our tests K₂OsBr₆ and Ba₂YIrO₆ kept their moments even with the coupling, though both are really non-magnetic (Warzanowski et al., doi:10.1103/PhysRevB.108.125120, 2023; and Hammerath et al., arXiv:1707.06027, 2017)."]}}